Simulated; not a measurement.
{"material": "amorphous Si₅₀Al₄₀Ge₁₀ oxide", "nominal_atomic_percent": {"Al": 14.29, "Ge": 3.57, "O": 64.29, "Si": 17.86}, "how_its_cells_were_made": "The learned potential PET-MAD-S 1.6 cooled 6 melts of about 98 atoms (starting temperature 4000 to 4300 K) at 88 to 96 K/ps, with its pressure corrected to DFT's, to 45% of their starting temperature, and then to 300 K in a few ps. VASP, in r²SCAN+rVV10 without spin, then relaxed each glass's atoms and volume at 0 K. Springs kept the hot anions from pairing. So fast a quench leaves more disorder than a real glass has, and the composition may really crystallise or unmix.", "cell": "Number 3 of 6. One cell's values scatter about the glass's.", "atoms_in_the_cell": {"Al": 14, "Ge": 4, "O": 63, "Si": 17}, "structure": {"method": "A learned potential's quench, last relaxed in r²SCAN+rVV10 by our DFT code.", "cubic_cell_side_angstrom": 10.882, "positions_angstrom": {"Al": [[3.21, 3.32, 5.69], [8.74, 9.17, 9.35], [5.44, 2.18, 9.66], [7.72, 0.34, 5.44], [4.31, 0.73, 5.71], [3.73, 8.43, 10.09], [2.14, 9.13, 4.59], [3.83, 9.05, 6.69], [0.46, 10.42, 8.09], [0.52, 8.74, 10.75], [0.4, 0.13, 2.5], [9.44, 7.65, 1.48], [1.85, 7.75, 7.89], [7.26, 0.74, 1.18]], "Ge": [[8.79, 7.72, 6.5], [6.5, 10.68, 8.06], [10.33, 3.65, 0.04], [3.3, 4.77, 1.18]], "O": [[8.62, 0.45, 0.27], [10.0, 8.18, 5.32], [6.24, 10.13, 1.65], [0.34, 7.87, 1.63], [10.81, 10.45, 6.46], [9.2, 6.08, 2.11], [2.39, 6.02, 1.99], [9.27, 8.2, 8.05], [8.89, 10.38, 4.54], [2.02, 8.38, 6.24], [4.61, 7.81, 5.81], [1.97, 3.4, 8.3], [3.59, 2.05, 4.39], [1.7, 1.18, 2.65], [5.02, 10.4, 7.05], [10.68, 5.02, 4.14], [7.16, 5.94, 10.62], [3.21, 3.29, 2.09], [6.18, 8.66, 3.85], [3.34, 10.23, 5.26], [6.94, 1.72, 2.5], [6.14, 3.71, 9.88], [9.8, 1.04, 2.58], [8.83, 6.03, 6.28], [0.09, 4.18, 1.58], [4.11, 9.93, 10.86], [3.49, 1.93, 6.84], [2.24, 8.11, 0.26], [0.14, 4.68, 9.72], [3.41, 8.52, 8.36], [9.97, 10.65, 9.25], [1.79, 6.11, 8.36], [7.15, 4.09, 6.3], [8.31, 4.68, 8.54], [6.32, 1.47, 8.39], [6.13, 7.48, 1.55], [4.15, 0.75, 2.17], [9.6, 8.33, 10.69], [7.9, 10.73, 7.03], [7.03, 9.6, 9.33], [2.7, 4.65, 10.45], [1.65, 3.97, 5.65], [10.74, 2.43, 4.56], [10.81, 1.99, 10.63], [0.56, 9.91, 3.97], [3.75, 1.92, 9.53], [0.27, 10.43, 0.72], [8.17, 1.95, 4.69], [9.91, 3.83, 6.53], [6.29, 6.11, 4.75], [4.75, 7.09, 10.28], [7.16, 8.21, 6.17], [8.92, 3.57, 2.97], [4.99, 5.17, 1.2], [1.68, 0.71, 8.36], [8.59, 3.69, 0.02], [0.9, 8.88, 8.95], [6.01, 0.98, 4.97], [2.54, 8.42, 3.04], [5.81, 1.11, 0.19], [4.5, 4.44, 5.92], [8.35, 8.76, 2.23], [6.03, 3.62, 4.03]], "Si": [[6.03, 7.66, 5.14], [1.69, 4.74, 9.18], [9.46, 2.19, 3.62], [6.65, 2.17, 3.96], [5.75, 6.39, 0.42], [6.77, 8.69, 2.36], [7.52, 4.49, 9.95], [2.69, 1.94, 8.34], [10.13, 0.55, 10.7], [8.55, 4.62, 6.95], [10.24, 9.77, 5.13], [3.12, 1.85, 2.81], [0.11, 3.88, 5.29], [4.86, 10.88, 0.96], [5.96, 4.63, 5.32], [1.95, 7.56, 1.83], [9.94, 4.81, 2.71]]}}, "density": {"method": "The volume that VASP's r²SCAN+rVV10 gave after the learned potential's quench.", "known_error": "It was 4% from the measured density (root mean square) in 45 oxide glasses and dense films.", "g_per_cm3": 2.78}, "thermal_conductivity": {"method": "Calculated by the harmonic theory of Allen and Feldman, in r²SCAN+rVV10 without spin, by our plane-wave PAW DFT code. That relaxed the cell's atoms again at its volume, to 0.003 eV/Å, and found its force constants by perturbation theory, at 500 eV and Γ. They were interpolated to 4×4×4 wavevectors, with the long-ranged forces of the Born charges. A mode's diffusivity sums its couplings to the others by the heat flux, and we gave that sum's delta function a Gaussian's standard deviation of 1.5 meV, which is four spacings of the lower half of the modes. The modes have Bose–Einstein statistics, and the structure is frozen at every temperature. Anharmonicity, the long free paths of sound waves, any electrons' heat and a film's interfaces are left out.", "known_error": "It usually reads low, and it failed its check on films. For about 55 bulk oxide glasses at room temperature, it gave a median 0.8 of the measured value, and 0.65 to 1.1 for eight in ten. About a quarter of those were measured as diffusivities, which we multiplied by our own heat capacities. For 19 oxide and nitride films the median was 0.8 too, but that range was 0.5 to 1.6, and it predicted the changes between one laboratory's films no better than assuming none. In–Zn and In–Ga–Zn oxides read 0.45 to 0.75, and no oxide of Hf or Zr could be checked. Other temperatures are nearly unchecked, and the cold values can be much lower still, as Si₃N₄'s was at 100 K.", "at_300_k_w_per_m_k": 0.987, "along_x_y_and_z_at_300_k_w_per_m_k": [0.963, 1.01, 0.987], "by_temperature_w_per_m_k": {"100 K": 0.491, "150 K": 0.684, "200 K": 0.818, "250 K": 0.915, "300 K": 0.987, "400 K": 1.08, "500 K": 1.14, "600 K": 1.18}}, "dielectric_response": {"method": "Perturbation theory in r²SCAN+rVV10 by our DFT code, on a shifted 2×2×2 mesh, with the ions' part from the harmonic modes at Γ. One soft mode can dominate that part in a cell.", "known_error": "These weren't themselves checked against measurements. In 356 oxide cells both constants were a median 2% above those of a method in VASP, whose static constant erred by about 25% against measured oxides. That one was 1.6 to 1.8 times too high for five of nine films with much La or Zr, and only 0.4 to 0.6 of the four highest measured constants, those of Nb₂O₅, SrTa₂O₆, LaLuO₃ and a bismuth borate.", "electronic_dielectric_constant": 2.45, "static_dielectric_constant": 5.24, "mean_born_charges_e": {"Al": 2.76, "Ge": 3.19, "O": -1.69, "Si": 3.23}}, "run_times": ["r²SCAN+rVV10 relaxation, perturbation theory with a field and Allen–Feldman sums in our DFT code (98 atoms): 373 s on 16 vCPUs (AMD EPYC)."]}